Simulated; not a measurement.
{"formula": "ZnS", "space_group": "P3m1", "property": "refractive index and optical absorption", "method": {"name": "r²SCAN by independent particles, moved to HSE06's gap, without excitons, local fields, phonons or spin–orbit coupling", "program": "dft", "known_error": "In our tests on 54 crystals with direct gaps over 1.2 eV, it missed the refractive index measured below the gap by 3% on average, while Abbe numbers were about a quarter too high, and absorption near the edge was often only half the measured."}, "notes": ["The onsets share the error of HSE06's gap. In our tests on 150 semiconductors to which it gave 1 to 4 eV, HSE06 missed the measured gap by 0.3 eV on average, and was up to about 1 eV too narrow in ionic ones.", "The remaining notes are on the crystal's structure and ground state.", "The gap in r²SCAN is typically 20 to 30% too narrow, by our tests."], "values": {"refractive_index_at_long_wavelengths": 2.28, "electronic_permittivity": 5.21, "refractive_index_at_589_nm": 2.37, "birefringence_at_long_wavelengths": 0.004, "birefringence_at_589_nm": 0.004, "abbe_number": 20, "onset_of_direct_absorption_at_1_per_μm_eV": 3.41, "onset_above_band_gap_eV": 0.03, "onset_of_direct_absorption_at_10_per_μm_eV": 4.59, "direct_absorption_at_589_nm_per_μm": 0, "efficiency_of_an_ideal_solar_cell_0.5_μm_thick_by_direct_absorption_percent": 1.6}, "measured": ["Measured on ZnS (zincblende, F-43m): electronic permittivity 5.", "Measured on ZnS (phase not stated): electronic permittivity 5.2.", "Measured on ZnS (phase not stated): electronic permittivity 5.", "Measured on ZnS (phase not stated): refractive index 2.35 (nominal, over 0.4-20 um).", "Measured on ZnS (phase not stated): refractive index 2.356 (Ag-activated).", "Measured on ZnS (F-43m): refractive index 2.37 (at 589 nm).", "Measured on ZnS (wurtzite, P63mc): size of the birefringence 0.004 (single crystal, at 1400 nm).", "Measured on ZnS (wurtzite, P63mc): size of the birefringence 0.02."], "structure": {"cell": {"a": 3.81, "c": 62.266}, "sites": [["Zn", "1a", 0, 0, 0], ["Zn", "1a", 0, 0, 0.1001], ["Zn", "1a", 0, 0, 0.2501], ["Zn", "1a", 0, 0, 0.4001], ["Zn", "1a", 0, 0, 0.55], ["Zn", "1a", 0, 0, 0.6501], ["Zn", "1a", 0, 0, 0.8], ["Zn", "1b", "1/3", "2/3", 0.05], ["Zn", "1b", "1/3", "2/3", 0.2], ["Zn", "1b", "1/3", "2/3", 0.3001], ["Zn", "1b", "1/3", "2/3", 0.45], ["Zn", "1b", "1/3", "2/3", 0.6], ["Zn", "1b", "1/3", "2/3", 0.75], ["Zn", "1b", "1/3", "2/3", 0.9], ["Zn", "1c", "2/3", "1/3", 0.1501], ["Zn", "1c", "2/3", "1/3", 0.3501], ["Zn", "1c", "2/3", "1/3", 0.5], ["Zn", "1c", "2/3", "1/3", 0.7], ["Zn", "1c", "2/3", "1/3", 0.8499], ["Zn", "1c", "2/3", "1/3", 0.95], ["S", "1a", 0, 0, 0.0375], ["S", "1a", 0, 0, 0.1376], ["S", "1a", 0, 0, 0.2876], ["S", "1a", 0, 0, 0.4375], ["S", "1a", 0, 0, 0.5874], ["S", "1a", 0, 0, 0.6875], ["S", "1a", 0, 0, 0.8375], ["S", "1b", "1/3", "2/3", 0.0876], ["S", "1b", "1/3", "2/3", 0.2375], ["S", "1b", "1/3", "2/3", 0.3376], ["S", "1b", "1/3", "2/3", 0.4875], ["S", "1b", "1/3", "2/3", 0.6376], ["S", "1b", "1/3", "2/3", 0.7875], ["S", "1b", "1/3", "2/3", 0.9375], ["S", "1c", "2/3", "1/3", 0.1875], ["S", "1c", "2/3", "1/3", 0.3876], ["S", "1c", "2/3", "1/3", 0.5375], ["S", "1c", "2/3", "1/3", 0.7375], ["S", "1c", "2/3", "1/3", 0.8874], ["S", "1c", "2/3", "1/3", 0.9875]], "relaxed_in": "r²SCAN", "starting_structure": "a calculated one from the Materials Project"}, "ground_state": {"method": "r²SCAN", "program": "dft", "energy_above_hull_meV_per_atom": 0, "magnetic_order": "none"}, "notes_on_the_results": {"notes": ["Every transition is moved up by 0.67 eV, which makes the least direct gap 3.39 eV, as in HSE06. That is also its band gap.", "The transition across r²SCAN's least direct gap, at Γ, is allowed: its Kane energy 2|p|²/m is 11.10 eV, as a mean over polarisations. That is summed over the 7 transitions within about 0.03 eV of the lowest.", "The polarisations' onsets lie close together: their spread, from where one reaches 1 per μm to where all do, is 0.02 eV.", "Up to 10 eV, the mean ε₂, smoothed by 0.1 eV, has peaks of 15 at 7.1 eV and 8.9 at 8.8 eV."]}, "run_times": {"this_property": ["HSE06 single point with band energies (40 atoms, 36 k-points, bands at 1 k-point): 1.8 min on 32 vCPUs (Intel Xeon).", "r²SCAN single point with independent-particle optics (40 atoms, 64 k-points, 331 bands, k·p interpolation between the k-points): 54 s on 16 vCPUs (AMD EPYC).", "r²SCAN single point with independent-particle optics (40 atoms, 64 k-points, 1 k-point for the optics, 71 empty bands): 65 s on 16 vCPUs (Intel Xeon).", "Together these used 90 vCPU-minutes."]}}